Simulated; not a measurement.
{"property": "adsorption energy", "adsorbate": "O2", "adsorbate_name": "oxygen", "adsorbate_formula": "O2", "surface": "bare amorphous InGaZnO₄", "series": ["Adsorption of light diatomic gases on bare amorphous InGaZnO₄, changing the molecule", "Adsorption of oxidants on bare amorphous InGaZnO₄, changing the oxidant"], "definition": "The energy of the slab with one adsorbate, less those of the relaxed clean slab and the free adsorbate, so that a negative one means binding. It has no zero-point, thermal or spin–orbit term.", "method": "Plane-wave PAW DFT, with a dipole correction and Gaussian smearing of 0.01 eV, extrapolated to none. r²SCAN+rVV10 relaxed the slabs at a cutoff of 570 eV with the Γ point. rev-vdW-DF2, RPBE-D3, HSE06-D3 and ωB97M-V are self-consistent single points on those structures, at 510 eV (570 for ωB97M-V). D3 is the dftd3 library's, with zero damping for RPBE and Becke–Johnson damping for HSE06. The free adsorbate is in a box, at Γ. The DFT code's cutoffs are the middle of a smooth edge, and its single points have its search for lower electronic states. Its runs with the adsorbate are spin-polarised, with a free moment.", "slab": "The slab was cut from a glass that the learned potential PET-MAD-S 1.6 quenched from the melt, and that r²SCAN+rVV10 relaxed to zero stress. Its lower part is held, and carries three split water molecules. That potential placed the water, and annealed the slab, and r²SCAN+rVV10 then chose among several forms. Its cell has 51 O, 12 Zn, 12 In, 12 Ga and 6 H, and one adsorbate on one side, which is 0.86 per nm².", "search": "The learned potential PET-MAD with D3 proposed poses from 80 starts and 24 further moves. DFT took a few steps in 21 trials, starting with 0 or 2 unpaired electrons, and went on to relax 6. The search was for the whole molecule, and didn't look for its reactions, whose products may lie much lower. Starts were put in contact, so a barrier may lie between the gas and a structure here.", "known_errors": "Against 25 measured energies of small molecules on bare MgO, TiO₂ and ZnO, r²SCAN+rVV10 passed our check. It missed them by 0.12 eV on average (20% of their mean), always binding too strongly, and changes between like cases by 0.08 eV (23%). The other methods' errors in the energies were 9% in rev-vdW-DF2, 17% in RPBE-D3, 24% in HSE06-D3 and 19% in ωB97M-V. None of those adsorbates was a radical or a reactive fragment, so this case counts as unchecked. In 76 adsorptions of molecules on silicon and, less often, its oxide and nitride, mostly weak ones, the mean differences from our values corrected to CCSD(T) were 8% (0.05 eV) for r²SCAN+rVV10, 10% for rev-vdW-DF2, 12% for ωB97M-V, 15% for RPBE-D3 and 17% for HSE06-D3. In 70 random cases, two searches that were at least as thorough as this one differed by over 0.05 eV in five (by up to 1.2 eV, or about 50%), and in a sixth only one of them found a minimum with the molecule whole. So a lower structure is missed in a few per cent or more. In 25 cases, 1.3 to 2 times the area moved the energy by 0.02 eV on average (1%), and 0.19 at most. In 27 cases on nine crystalline faces, a slab half as thick again moved it by 0.01 eV on average (1%) and 0.08 at most, but on rutile TiO₂(110) the thickness moved it by up to 0.3 eV (12%). ", "notes": ["This is one patch of 1.2 nm² of one glass, whose sites differ from each other and from other patches'."], "adsorption_energy_eV": {"r²SCAN+rVV10": -0.3, "rev-vdW-DF2": -0.19, "RPBE-D3": -0.15, "HSE06-D3": -0.17, "ωB97M-V": -0.23}, "agreement": "The 5 functionals agree on the sign. They span 0.15 eV, or 50% of r²SCAN+rVV10's value.", "in_r²SCAN+rVV10": {"geometry": {"about": "A bond here is a distance within 0.4 Å of the sum of two covalent radii, or 0.3 Å with H, and a partial one within about 0.7 Å.", "binding": "Its O is near enough to the surface's Zn for a long or partial bond.", "bonds_to_the_surface": {"adsorbate O to surface Zn (which had bonds to 3 O)": {"ang": [2.38], "bond_index_ICOBI": [0.06]}}, "height_of_its_lowest_O_over_the_outermost_O_ang": 0.4, "its_most_changed_bonds_free_and_adsorbed_ang": {"O–O": [[1.205, 1.207]]}, "largest_move_in_the_slab_but_for_H_ang": {"Zn": 0.06}, "shortest_distance_to_its_periodic_images_ang": 9.8}, "parts_of_the_energy_eV": {"straining_the_slab": 0.01, "straining_the_adsorbate": 0.0, "joining_the_two_in_those_shapes": -0.31}, "rVV10's_term_within_the_whole_eV": -0.11, "bader_charges_e": {"net_on_the_adsorbate's_atoms": -0.01, "at_its_closest_bonds_before_and_after": {"adsorbate O": [0.0, -0.04], "surface Zn (which had bonds to 3 O)": [1.28, 1.3]}}, "dipole_of_the_free_adsorbate_debye": 0.0, "shift_of_the_vacuum_level_on_adsorption_eV": -0.18, "moments_muB": {"free_adsorbate": 2.0, "clean_slab": 0.0, "slab_with_the_adsorbate": 2.0, "of_which_on_the_adsorbate_by_hirshfeld": 1.93}, "vibrations": {"about": "Harmonic and unscaled. The slab is fixed. Modes against the surface are rough, and those under 100 cm⁻¹ aren't listed.", "free_per_cm": [1627], "adsorbed_per_cm": [1589, 167, 100], "change_of_zero_point_energy_on_adsorption_eV": 0.02}, "other_relaxed_structures": [{"binding": "1 of its O is bonded to 1 Ga of the surface; 1 of its O is bonded to 1 O of the surface. Within the slab 1 Ga–O bond opened.", "closest_bonds": ["adsorbate O to surface Ga (which had bonds to 4 O), 1.83 Å", "adsorbate O to surface O (which had bonds to 2 Ga), 1.45 Å"], "moment_muB": 0.0, "energy_from_the_same_zero_eV": 0.53}], "structure": {"about": "In Å, from the slab's nearest atom, with z along the outward normal.", "cell_ang": [[10.829, 0.0, 0.0], [0.318, 10.751, 0.0], [0.0, 0.0, 28.0]], "adsorbate": ["O 1.40 -1.13 2.56", "O 0.36 -0.59 2.28"], "nearest_atoms_of_the_slab": ["Zn 0.00 0.00 0.00", "Zn 2.32 -2.81 0.35", "O 1.35 -1.28 -0.61", "O 1.11 -4.01 1.01", "O -1.87 -0.23 -0.25", "O -1.91 -3.00 1.53", "O 0.37 1.83 -0.10", "O 4.01 -2.13 0.19", "Zn 3.38 -0.45 -0.47", "Ga -2.30 -1.99 0.06"]}}, "orbital_levels_from_the_vacuum_eV": {"about": "A thin slab's edges differ from a thick crystal's, and may be those of either face. An empty level within 1.2 eV of the vacuum is left out.", "r²SCAN+rVV10": {"clean_slab_over_the_whole_zone": {"highest_filled": -7.22, "lowest_empty": -5.28}, "free_adsorbate": {"highest_filled": -7.38, "lowest_empty": -3.94}, "with_the_adsorbate_on_the_mesh": {"highest_filled": -7.08, "lowest_empty": -5.91, "shares_of_those_on_the_adsorbate": [0.0, 0.91]}}, "HSE06": {"clean_slab_over_the_whole_zone": {"highest_filled": -8.01, "lowest_empty": -4.99}, "free_adsorbate": {"highest_filled": -8.58, "lowest_empty": -3.29}, "with_the_adsorbate_on_the_mesh": {"highest_filled": -7.86, "lowest_empty": -5.31, "shares_of_those_on_the_adsorbate": [0.0, 0.91]}}}, "runs_below": "They are those on the slab with its adsorbate, and any that ran out of memory. The references' had like inputs, and are left out with their warnings. The first steps were stopped after six on purpose, which the DFT code can call a failure.", "run_times": ["search for poses with the learned potential PET-MAD-S 1.6.0 and D3 (95 atoms): 739 s on 16 vCPUs (AMD EPYC).", "r²SCAN+rVV10 first steps from several poses in the DFT code, 5 runs (95 atoms): 323 to 441 s each on 8 vCPUs (AMD EPYC).", "r²SCAN+rVV10 relaxation, 5 runs (95 atoms): 133 to 328 s each on 8 vCPUs (AMD EPYC).", "r²SCAN+rVV10 forces at displaced structures, for vibrations, in the DFT code (95 atoms): 642 s on 8 vCPUs (AMD EPYC).", "r²SCAN+rVV10 single point, 3 runs (95 atoms): 66 to 800 s each on 8 vCPUs (AMD EPYC).", "rev-vdW-DF2 and RPBE single points (95 atoms): 458 s on 8 vCPUs (AMD EPYC).", "HSE06 single point (95 atoms): 42 s on one H200.", "ωB97M-V single point (95 atoms): 93 s on one H200."]}